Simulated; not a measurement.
{"formula": "NiRh4Ga5", "space_group": "P4/mmm", "property": "electric field gradients and quadrupole couplings", "method": {"name": "r²SCAN", "program": "our DFT code", "known_error": "In our tests on 74 crystals, 83 quadrupole couplings of various elements lay typically 10% from the measured ones, and within 25% four times in five, though small ones can be far off."}, "notes": ["The gradients are for atoms at rest. Vzz is the tensor's principal value of largest size. A coupling is the size of eQVzz/h, for the isotope's tabulated quadrupole moment Q (Stone, IAEA, INDC(NDS)-0833, 2021). A site's number counts its element's sites in the structure's order.", "The gradient at Ni is less sure than the known error says. In our repeats of gradients over 0.3 × 10²¹ V/m² that passed our other checks, our DFT code's and VASP's sizes differed by over a quarter at 17 of 48 sites of Ni and 12 of 44 of Ir, against 4% of all others."], "caution": "Some of these results are doubtful; see the notes after them.", "values": {"sites": {"Ni": {"Vzz_1e21_V_per_m2": 0.13, "asymmetry": 0.0, "isotope": "61Ni", "quadrupole_coupling_size_MHz": 0.507, "highest_NQR_line_MHz": 0.254}, "Rh1": {"Vzz_1e21_V_per_m2": 0.73, "asymmetry": 0.0}, "Rh2": {"Vzz_1e21_V_per_m2": -0.19, "asymmetry": 0.0}, "Ga1": {"Vzz_1e21_V_per_m2": -0.04}, "Ga2": {"Vzz_1e21_V_per_m2": -0.14, "asymmetry": 0.0, "Vzz_axis": "along c (towards a neighbouring Ga)", "isotope": "69Ga", "quadrupole_coupling_size_MHz": 0.562, "highest_NQR_line_MHz": 0.281}, "Ga3": {"Vzz_1e21_V_per_m2": -0.08, "asymmetry": 0.0, "Vzz_axis": "along c", "isotope": "69Ga", "quadrupole_coupling_size_MHz": 0.345, "highest_NQR_line_MHz": 0.172}}}, "structure": {"cell": {"a": 2.999, "c": 14.712}, "sites": [["Ni", "1a", 0, 0, 0], ["Rh", "2g", 0, 0, 0.1935], ["Rh", "2g", 0, 0, 0.3978], ["Ga", "1d", 0.5, 0.5, 0.5], ["Ga", "2h", 0.5, 0.5, 0.091], ["Ga", "2h", 0.5, 0.5, 0.295]], "relaxed_in": "r²SCAN", "starting_structure": "a calculated one from the Alexandria database"}, "ground_state": {"method": "r²SCAN", "program": "our DFT code", "energy_above_hull_meV_per_atom": 18, "magnetic_order": "none"}, "notes_on_the_results": {"notes": ["At Ga1, a coarser mesh of k-points changes the gradient by 45%.", "At Ga2, a coarser mesh of k-points changes the gradient by 8%.", "By Löwdin's projections, Ga1's p orbital along the axis of Vzz holds 0.72 electrons, and the two across it 0.72 each on average; Ga2's p orbital along the axis of Vzz holds 0.77 electrons, and the two across it 0.78 each on average; Ga3's p orbital along the axis of Vzz holds 0.72 electrons, and the two across it 0.72 each on average. These counts move charge from anions to cations, so they compare only between sites with like neighbours, and to about 0.03 electron. In our tests an imbalance of under 0.2 electron followed the gradient poorly.", "At Ni, Rh1 and Rh2, a coarser mesh of k-points may change the gradient by up to a quarter, or by 0.04 × 10²¹ V/m² where it is small.", "At Ga1 the asymmetry comes out as 0.00, with Vzz along c, and 69Ga's coupling and highest NQR line as 0.153 and 0.077 MHz. Only Vzz is given as a value, and it shows only that the gradient is near zero, since in a metal so small a one may be mostly the k-mesh's noise."]}, "run_times": {"this_property": ["Our DFT code, r²SCAN single point with electric field gradients (10 atoms, 2,888 k-points): 19 s on 16 vCPUs (AMD EPYC).", "Our DFT code, r²SCAN single point with electric field gradients (10 atoms, 1,350 k-points): 41 s on 4 vCPUs (AMD EPYC).", "Our DFT code, r²SCAN single point (10 atoms, 676 k-points): 28 s on 4 vCPUs (AMD EPYC).", "Together these used 9.7 vCPU-minutes."]}}